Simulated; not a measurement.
{"formula": "SrCu2Zn3", "space_group": "Cmcm", "property": "plasma frequency and Fermi velocity", "method": {"name": "r²SCAN", "program": "The DFT code and BoltzTraP2 26.3.1", "known_error": "In our tests on 28 metals, its plasma frequencies missed the measured ones by 13% in the median and were mostly too high, most of all in the magnets Fe and FeSn, at 1.7 and 2.6 times the measured."}, "notes": ["BoltzTraP2 interpolated the bands from 2974 irreducible k-points. The sums over the Fermi surface are at 300 K, without spin–orbit coupling. The plasma frequency is Drude's, unscreened. All electrons are taken to have one mean free path λ, which isn't calculated. Correlations that make electrons heavier are left out."], "values": {"plasma_frequency_eV": 4.52, "rms_fermi_velocity_1e5_m_per_s": 6.03, "resistivity_times_mean_free_path_1e-16_ohm_m2": 15.6, "lowest_plasma_frequency_eV": 4.2, "highest_plasma_frequency_eV": 4.93, "resistivity_times_mean_free_path_along_best_axis_1e-16_ohm_m2": 13.1, "resistivity_times_mean_free_path_along_worst_axis_1e-16_ohm_m2": 18.8}, "structure": {"cell": {"a": 10.133, "b": 8.153, "c": 5.121}, "sites": [["Sr", "4c", 0, 0.1688, 0.25], ["Cu", "8e", 0.2906, 0, 0], ["Zn", "4c", 0, 0.5685, 0.25], ["Zn", "8g", 0.1948, 0.77, 0.25]], "relaxed_in": "r²SCAN", "starting_structure": "a calculated one from the Alexandria database"}, "ground_state": {"method": "r²SCAN", "program": "dft", "energy_above_hull_meV_per_atom": 0, "magnetic_order": "none"}, "notes_on_the_results": {"notes": ["The plasma frequency is 4.93 eV along b, 4.41 along c and 4.20 along a, with a root mean square of 4.52. On their own k-mesh, these sums have 0.38 states per eV and atom at the Fermi level.", "The resistivity times λ is 13.1 × 10⁻¹⁶ Ω m² along b, 16.0 along c and 18.8 along a, with a harmonic mean of 15.6."]}, "run_times": {"this_property": ["r²SCAN single point with band energies, 11 runs (12 atoms, 200 k-points): from 12 s (bands at 75 k-points) to 36 s (bands at 1,134 k-points) on 16 vCPUs (AMD EPYC), summing to 4.1 min.", "BoltzTraP2, band interpolation and Boltzmann transport, 5 runs (12 atoms, 7 bands): from 6 s (75 irreducible k-points) to 52 s (2,974 irreducible k-points) on 4 vCPUs (AMD EPYC), summing to 85 s.", "Together these used 71 vCPU-minutes."]}}